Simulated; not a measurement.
{"material": "amorphous Si₀.₆Al₀.₄O₀.₄N₀.₉₃ on 4H-SiC", "family": "amorphous insulators on GaN and silicon carbide", "design": {"channel": "4H-SiC", "host": "Si", "guest": "Al", "share": 0.4, "nitrogen": 0.7}, "what": "one periodic stack of amorphous Si₀.₆Al₀.₄O₀.₄N₀.₉₃ and 4H-SiC(0001), with two interfaces", "formula": "Al22C120H24N58O24Si153", "method": "Quenched from the melt with the learned potential PET-MAD, and partly relaxed in r²SCAN with the channel's inner planes held. The barriers use this stack's line-up, HSE06 edges for the channel, and dielectric-dependent PBE0 edges for the vibrating glass. The channel is two mirrored halves, whose backs are capped with hydrogen and face each other across a gap.", "check_against_measurements": {"summary": "Barriers for holes were compared with 18 photoemission values from three groups, mostly of simple oxides on GaN. A change of insulator within one group's values was 0.63 eV off, against 1.03 eV for predicting no change, but among the metal oxides alone it was hardly better than predicting no change. Barriers for electrons failed the same check (1.6 eV off, no better than no change), and oxynitrides, the interface's own dipole and the other properties are unchecked.", "properties": {"barrier for holes": {"bar": "missed, with an error in a change of 0.63 eV, where 0.5 was allowed and predicting no change gives 1.03", "least_change_taken_as_resolved": "0.65 eV"}}, "failed": {"barrier for electrons": "an error in a change of 1.63 eV, against a bar of 0.50 and 1.60 for predicting no change"}}, "known_limit": "Against 12 measured cases on GaN and SiC, ten of this method's conduction edges were within about 0.8 eV, as often high as low. MgO's was about 3 eV too low, and that of an oxide of Al and Ti 1.5 eV too high. So a change in the barrier for electrons between insulators was no better than predicting none.", "caveats": ["By our own rule, a cell is partly crystallised if its cations' strongest Bragg peak is over half a perfect crystal's. Glassy ones have 0.15 to 0.4 of it, and some lie between.", "The hybrid's gaps of these glasses can miss those of real films by about 2 eV either way. Silica's is 9.9 eV against a measured 8.9 (Afanas'ev and Stesmans, 2000), and MgO's barriers on GaN are 2.3 eV for holes and 0.1 for electrons, against a measured 1.2 and 2.8 (Supardan and colleagues, 2019)."], "quench_ps": 13.8, "partly_crystallised": false, "strongest_bragg_peak_of_the_cations": 0.207, "barriers_ev": {"electrons": 1.323, "holes": 0.587}, "r2scan_gap_at_one_k_point_ev": 0.909, "largest_force_left_ev_angstrom": 0.023, "structure_from_learned_potential": {"lattice_angstrom": [[9.228, 5.328, 0.0], [-9.228, 5.328, 0.0], [0.0, 0.0, 45.254]], "sites_fractional": [["Si", 0.9975, 0.5158, 0.6086], ["Si", 0.1769, 0.845, 0.6065], ["Si", 0.0067, 0.0175, 0.6058], ["Si", 0.166, 0.3432, 0.6057], ["Si", 0.3295, 0.6753, 0.6043], ["Si", 0.3308, 0.1811, 0.6052], ["Si", 0.499, 0.5138, 0.6033], ["Si", 0.6758, 0.8493, 0.6046], ["Si", 0.5015, 0.0274, 0.6086], ["Si", 0.6685, 0.3495, 0.6056], ["Si", 0.8283, 0.6736, 0.6052], ["Si", 0.8263, 0.1719, 0.6087], ["C", 0.1654, 0.6744, 0.5913], ["C", 0.3341, 0.0135, 0.5917], ["C", 0.1673, 0.1788, 0.5903], ["C", 0.3309, 0.51, 0.5906], ["C", 0.5009, 0.8481, 0.5954], ["C", 0.5006, 0.3452, 0.5913], ["C", 0.6674, 0.6777, 0.5901], ["C", 0.8381, 0.0133, 0.5909], ["C", 0.6681, 0.1805, 0.5924], ["C", 0.8345, 0.5114, 0.5918], ["C", 0.0025, 0.8421, 0.5947], ["C", 0.9961, 0.3431, 0.595], ["Si", 0.1659, 0.6671, 0.5499], ["Si", 0.3338, 0.0023, 0.5502], ["Si", 0.1665, 0.1685, 0.5495], ["Si", 0.3324, 0.5012, 0.5493], ["Si", 0.5, 0.8366, 0.5509], ["Si", 0.5, 0.3348, 0.5498], ["Si", 0.6671, 0.6683, 0.5492], ["Si", 0.8347, 0.0028, 0.5499], ["Si", 0.6669, 0.1686, 0.5506], ["Si", 0.8339, 0.5016, 0.5501], ["Si", 0.0005, 0.8348, 0.5509], ["Si", 0.9986, 0.3347, 0.5514], ["C", 0.1667, 0.5, 0.5361], ["C", 0.3333, 0.8333, 0.5361], ["C", 0.1667, 1.0, 0.5361], ["C", 0.3333, 0.3333, 0.5361], ["C", 0.5, 0.6667, 0.5361], ["C", 0.5, 0.1667, 0.5361], ["C", 0.6667, 0.5, 0.5361], ["C", 0.8333, 0.8333, 0.5361], ["C", 0.6667, 1.0, 0.5361], ["C", 0.8333, 0.3333, 0.5361], ["C", 0.0, 0.6667, 0.5361], ["C", 0.0, 0.1667, 0.5361], ["Si", 0.1667, 0.5, 0.4943], ["Si", 0.3333, 0.8333, 0.4943], ["Si", 0.1667, 1.0, 0.4943], ["Si", 0.3333, 0.3333, 0.4943], ["Si", 0.5, 0.6667, 0.4943], ["Si", 0.5, 0.1667, 0.4943], ["Si", 0.6667, 0.5, 0.4943], ["Si", 0.8333, 0.8333, 0.4943], ["Si", 0.6667, 1.0, 0.4943], ["Si", 0.8333, 0.3333, 0.4943], ["Si", 0.0, 0.6667, 0.4943], ["Si", 0.0, 0.1667, 0.4943], ["C", 0.1667, 0.6667, 0.4803], ["C", 0.3333, 0.0, 0.4803], ["C", 0.1667, 0.1667, 0.4803], ["C", 0.3333, 0.5, 0.4803], ["C", 0.5, 0.8333, 0.4803], ["C", 0.5, 0.3333, 0.4803], ["C", 0.6667, 0.6667, 0.4803], ["C", 0.8333, 0.0, 0.4803], ["C", 0.6667, 0.1667, 0.4803], ["C", 0.8333, 0.5, 0.4803], ["C", 0.0, 0.8333, 0.4803], ["C", 0.0, 0.3333, 0.4803], ["Si", 0.1667, 0.6667, 0.4386], ["Si", 0.3333, 0.0, 0.4386], ["Si", 0.1667, 0.1667, 0.4386], ["Si", 0.3333, 0.5, 0.4386], ["Si", 0.5, 0.8333, 0.4386], ["Si", 0.5, 0.3333, 0.4386], ["Si", 0.6667, 0.6667, 0.4386], ["Si", 0.8333, 0.0, 0.4386], ["Si", 0.6667, 0.1667, 0.4386], ["Si", 0.8333, 0.5, 0.4386], ["Si", 0.0, 0.8333, 0.4386], ["Si", 0.0, 0.3333, 0.4386], ["C", 1.0, 0.5, 0.4249], ["C", 0.1667, 0.8333, 0.4249], ["C", 0.0, 0.0, 0.4249], ["C", 0.1667, 0.3333, 0.4249], ["C", 0.3333, 0.6667, 0.4249], ["C", 0.3333, 0.1667, 0.4249], ["C", 0.5, 0.5, 0.4249], ["C", 0.6667, 0.8333, 0.4249], ["C", 0.5, 1.0, 0.4249], ["C", 0.6667, 0.3333, 0.4249], ["C", 0.8333, 0.6667, 0.4249], ["C", 0.8333, 0.1667, 0.4249], ["Si", 1.0, 0.5, 0.383], ["Si", 0.1667, 0.8333, 0.383], ["Si", 0.0, 0.0, 0.383], ["Si", 0.1667, 0.3333, 0.383], ["Si", 0.3333, 0.6667, 0.383], ["Si", 0.3333, 0.1667, 0.383], ["Si", 0.5, 0.5, 0.383], ["Si", 0.6667, 0.8333, 0.383], ["Si", 0.5, 1.0, 0.383], ["Si", 0.6667, 0.3333, 0.383], ["Si", 0.8333, 0.6667, 0.383], ["Si", 0.8333, 0.1667, 0.383], ["C", 0.1667, 0.6667, 0.3691], ["C", 0.3333, 0.0, 0.3691], ["C", 0.1667, 0.1667, 0.3691], ["C", 0.3333, 0.5, 0.3691], ["C", 0.5, 0.8333, 0.3691], ["C", 0.5, 0.3333, 0.3691], ["C", 0.6667, 0.6667, 0.3691], ["C", 0.8333, 0.0, 0.3691], ["C", 0.6667, 0.1667, 0.3691], ["C", 0.8333, 0.5, 0.3691], ["C", 0.0, 0.8333, 0.3691], ["C", 0.0, 0.3333, 0.3691], ["H", 0.1667, 0.6667, 0.3454], ["H", 0.3333, 0.0, 0.3454], ["H", 0.1667, 0.1667, 0.3454], ["H", 0.3333, 0.5, 0.3454], ["H", 0.5, 0.8333, 0.3454], ["H", 0.5, 0.3333, 0.3454], ["H", 0.6667, 0.6667, 0.3454], ["H", 0.8333, 0.0, 0.3454], ["H", 0.6667, 0.1667, 0.3454], ["H", 0.8333, 0.5, 0.3454], ["H", 0.0, 0.8333, 0.3454], ["H", 0.0, 0.3333, 0.3454], ["Si", 0.9928, 0.488, 0.0005], ["Si", 0.1634, 0.83, 0.9967], ["Si", 0.0009, 1.0, 0.0026], ["Si", 0.1766, 0.336, 0.9979], ["Si", 0.347, 0.6722, 0.996], ["Si", 0.3342, 0.1631, 0.0008], ["Si", 0.5176, 0.4932, 0.0015], ["Si", 0.6771, 0.8326, 0.0014], ["Si", 0.5013, 0.9985, 0.9984], ["Si", 0.6663, 0.3481, 0.0024], ["Si", 0.8167, 0.645, 0.0017], ["Si", 0.8334, 0.1571, 0.9969], ["C", 0.168, 0.6624, 0.0097], ["C", 0.3309, 0.9937, 0.0132], ["C", 0.1699, 0.1669, 0.0144], ["C", 0.3451, 0.5037, 0.0116], ["C", 0.5074, 0.8353, 0.0129], ["C", 0.4935, 0.3228, 0.017], ["C", 0.6672, 0.665, 0.016], ["C", 0.8359, 0.0005, 0.0153], ["C", 0.6699, 0.1719, 0.0103], ["C", 0.8381, 0.498, 0.017], ["C", 0.9942, 0.8245, 0.0121], ["C", 0.002, 0.3265, 0.0121], ["Si", 0.1675, 0.6664, 0.0541], ["Si", 0.3326, 0.9985, 0.0551], ["Si", 0.1677, 0.1676, 0.0558], ["Si", 0.336, 0.5012, 0.0545], ["Si", 0.5006, 0.8332, 0.055], ["Si", 0.4978, 0.331, 0.0573], ["Si", 0.6665, 0.6666, 0.057], ["Si", 0.8339, 0.001, 0.0563], ["Si", 0.6675, 0.1679, 0.0544], ["Si", 0.8345, 0.5001, 0.0574], ["Si", 0.9989, 0.8311, 0.0552], ["Si", 0.0, 0.3313, 0.0547], ["C", 0.1667, 0.5, 0.0694], ["C", 0.3333, 0.8333, 0.0694], ["C", 0.1667, 1.0, 0.0694], ["C", 0.3333, 0.3333, 0.0694], ["C", 0.5, 0.6667, 0.0694], ["C", 0.5, 0.1667, 0.0694], ["C", 0.6667, 0.5, 0.0694], ["C", 0.8333, 0.8333, 0.0694], ["C", 0.6667, 1.0, 0.0694], ["C", 0.8333, 0.3333, 0.0694], ["C", 0.0, 0.6667, 0.0694], ["C", 0.0, 0.1667, 0.0694], ["Si", 0.1667, 0.5, 0.1113], ["Si", 0.3333, 0.8333, 0.1113], ["Si", 0.1667, 1.0, 0.1113], ["Si", 0.3333, 0.3333, 0.1113], ["Si", 0.5, 0.6667, 0.1113], ["Si", 0.5, 0.1667, 0.1113], ["Si", 0.6667, 0.5, 0.1113], ["Si", 0.8333, 0.8333, 0.1113], ["Si", 0.6667, 1.0, 0.1113], ["Si", 0.8333, 0.3333, 0.1113], ["Si", 0.0, 0.6667, 0.1113], ["Si", 0.0, 0.1667, 0.1113], ["C", 0.1667, 0.6667, 0.1252], ["C", 0.3333, 0.0, 0.1252], ["C", 0.1667, 0.1667, 0.1252], ["C", 0.3333, 0.5, 0.1252], ["C", 0.5, 0.8333, 0.1252], ["C", 0.5, 0.3333, 0.1252], ["C", 0.6667, 0.6667, 0.1252], ["C", 0.8333, 0.0, 0.1252], ["C", 0.6667, 0.1667, 0.1252], ["C", 0.8333, 0.5, 0.1252], ["C", 0.0, 0.8333, 0.1252], ["C", 0.0, 0.3333, 0.1252], ["Si", 0.1667, 0.6667, 0.1669], ["Si", 0.3333, 0.0, 0.1669], ["Si", 0.1667, 0.1667, 0.1669], ["Si", 0.3333, 0.5, 0.1669], ["Si", 0.5, 0.8333, 0.1669], ["Si", 0.5, 0.3333, 0.1669], ["Si", 0.6667, 0.6667, 0.1669], ["Si", 0.8333, 0.0, 0.1669], ["Si", 0.6667, 0.1667, 0.1669], ["Si", 0.8333, 0.5, 0.1669], ["Si", 0.0, 0.8333, 0.1669], ["Si", 0.0, 0.3333, 0.1669], ["C", 1.0, 0.5, 0.1807], ["C", 0.1667, 0.8333, 0.1807], ["C", 0.0, 0.0, 0.1807], ["C", 0.1667, 0.3333, 0.1807], ["C", 0.3333, 0.6667, 0.1807], ["C", 0.3333, 0.1667, 0.1807], ["C", 0.5, 0.5, 0.1807], ["C", 0.6667, 0.8333, 0.1807], ["C", 0.5, 1.0, 0.1807], ["C", 0.6667, 0.3333, 0.1807], ["C", 0.8333, 0.6667, 0.1807], ["C", 0.8333, 0.1667, 0.1807], ["Si", 1.0, 0.5, 0.2226], ["Si", 0.1667, 0.8333, 0.2226], ["Si", 0.0, 0.0, 0.2226], ["Si", 0.1667, 0.3333, 0.2226], ["Si", 0.3333, 0.6667, 0.2226], ["Si", 0.3333, 0.1667, 0.2226], ["Si", 0.5, 0.5, 0.2226], ["Si", 0.6667, 0.8333, 0.2226], ["Si", 0.5, 1.0, 0.2226], ["Si", 0.6667, 0.3333, 0.2226], ["Si", 0.8333, 0.6667, 0.2226], ["Si", 0.8333, 0.1667, 0.2226], ["C", 0.1667, 0.6667, 0.2365], ["C", 0.3333, 0.0, 0.2365], ["C", 0.1667, 0.1667, 0.2365], ["C", 0.3333, 0.5, 0.2365], ["C", 0.5, 0.8333, 0.2365], ["C", 0.5, 0.3333, 0.2365], ["C", 0.6667, 0.6667, 0.2365], ["C", 0.8333, 0.0, 0.2365], ["C", 0.6667, 0.1667, 0.2365], ["C", 0.8333, 0.5, 0.2365], ["C", 0.0, 0.8333, 0.2365], ["C", 0.0, 0.3333, 0.2365], ["H", 0.1667, 0.6667, 0.2601], ["H", 0.3333, 0.0, 0.2601], ["H", 0.1667, 0.1667, 0.2601], ["H", 0.3333, 0.5, 0.2601], ["H", 0.5, 0.8333, 0.2601], ["H", 0.5, 0.3333, 0.2601], ["H", 0.6667, 0.6667, 0.2601], ["H", 0.8333, 0.0, 0.2601], ["H", 0.6667, 0.1667, 0.2601], ["H", 0.8333, 0.5, 0.2601], ["H", 0.0, 0.8333, 0.2601], ["H", 0.0, 0.3333, 0.2601], ["Si", 0.5366, 0.2194, 0.8781], ["Al", 0.8651, 0.5847, 0.6708], ["N", 0.9303, 0.7711, 0.6908], ["Si", 0.8549, 0.0165, 0.6568], ["N", 0.5198, 0.2889, 0.6988], ["N", 0.5032, 0.0802, 0.6465], ["Al", 0.5158, 0.0792, 0.7663], ["Si", 0.6905, 0.3062, 0.7118], ["N", 0.0218, 0.344, 0.7043], ["N", 0.4826, 0.4507, 0.9206], ["O", 0.8985, 0.5361, 0.8697], ["N", 0.5586, 0.2347, 0.9158], ["N", 0.0961, 0.9465, 0.7391], ["Si", 0.1958, 0.382, 0.7098], ["Si", 0.5373, 0.5015, 0.8857], ["O", 0.9292, 0.4467, 0.9663], ["Al", 0.6357, 0.0584, 0.6738], ["Si", 0.0302, 0.978, 0.8953], ["N", 0.6553, 0.4766, 0.9751], ["O", 0.2544, 0.537, 0.8359], ["O", 0.1707, 0.0828, 0.9177], ["Al", 0.8579, 0.6458, 0.8934], ["Si", 0.0772, 0.4325, 0.8249], ["N", 0.3468, 0.5278, 0.6927], ["N", 0.1524, 0.8558, 0.9583], ["N", 0.2482, 0.9944, 0.6911], ["N", 0.0877, 0.348, 0.7949], ["N", 0.038, 0.5541, 0.755], ["O", 0.8211, 0.1105, 0.9612], ["Si", 0.2383, 0.0861, 0.841], ["O", 0.5701, 0.3838, 0.8685], ["N", 0.0666, 0.034, 0.8596], ["Si", 0.4954, 0.6216, 0.7164], ["N", 0.5491, 0.5231, 0.7396], ["Al", 0.2951, 0.3153, 0.9323], ["O", 0.8227, 0.1121, 0.8189], ["Al", 0.9366, 0.9586, 0.7591], ["N", 0.4577, 0.7434, 0.7359], ["N", 0.9963, 0.3513, 0.8569], ["N", 0.1929, 0.3535, 0.6438], ["Si", 0.3357, 0.51, 0.6561], ["N", 0.6441, 0.7004, 0.6921], ["Al", 0.2345, 0.5206, 0.9399], ["N", 0.1985, 0.2281, 0.6972], ["Si", 0.1655, 0.6783, 0.6603], ["N", 0.0212, 0.0535, 0.6437], ["N", 0.3248, 0.1945, 0.6427], ["Si", 0.774, 0.9623, 0.9408], ["Al", 0.0045, 0.5048, 0.7161], ["O", 0.4575, 0.5483, 0.8626], ["Si", 0.5055, 0.7946, 0.7729], ["N", 0.3646, 0.6907, 0.9574], ["N", 0.2234, 0.8398, 0.6429], ["N", 0.2022, 0.7453, 0.8544], ["Si", 0.097, 0.8499, 0.7058], ["N", 0.5196, 0.2079, 0.7982], ["Si", 0.3267, 0.7268, 0.8296], ["Al", 0.4369, 0.0828, 0.9369], ["Al", 0.3744, 0.4512, 0.8306], ["Al", 0.892, 0.2061, 0.7851], ["N", 0.8523, 0.0048, 0.6947], ["N", 0.827, 0.4686, 0.7024], ["Al", 0.1606, 0.7724, 0.9228], ["N", 0.1971, 0.3568, 0.9611], ["N", 0.0119, 0.547, 0.8152], ["Si", 0.4612, 0.8512, 0.937], ["Si", 0.6139, 0.5793, 0.7757], ["N", 0.3265, 0.2297, 0.7567], ["Al", 0.193, 0.5415, 0.7692], ["Al", 0.1583, 0.2755, 0.7652], ["Si", 0.1604, 0.0191, 0.9521], ["O", 0.2958, 0.6394, 0.6433], ["N", 0.3528, 0.8904, 0.9102], ["Al", 0.5016, 0.2568, 0.6592], ["N", 0.3407, 0.7072, 0.7923], ["Si", 0.3514, 0.9613, 0.6673], ["O", 0.6677, 0.3702, 0.6415], ["Al", 0.202, 0.9142, 0.769], ["Si", 0.0245, 0.8646, 0.8108], ["Si", 0.1811, 0.1956, 0.6596], ["Si", 0.4026, 0.2738, 0.7953], ["Al", 0.9085, 0.0178, 0.8344], ["O", 0.7828, 0.6476, 0.6422], ["N", 0.723, 0.1634, 0.7088], ["O", 0.7034, 0.6634, 0.8881], ["N", 0.6155, 0.8853, 0.9194], ["Si", 0.35, 0.9042, 0.8702], ["N", 0.4667, 0.8786, 0.8469], ["O", 0.9508, 0.749, 0.8384], ["N", 0.2077, 0.9708, 0.8107], ["N", 0.1639, 0.7023, 0.7], ["Si", 0.4926, 0.3431, 0.7335], ["O", 0.0245, 0.7603, 0.783], ["Al", 0.6177, 0.4103, 0.9354], ["N", 0.4825, 0.4596, 0.7984], ["O", 0.6126, 0.7307, 0.7832], ["Si", 0.9446, 0.5797, 0.7814], ["N", 0.4515, 0.9026, 0.6869], ["O", 0.0197, 0.0153, 0.9665], ["O", 0.815, 0.5284, 0.9246], ["O", 0.7463, 0.9307, 0.8566], ["O", 0.7956, 0.8173, 0.7407], ["N", 0.9377, 0.9487, 0.7999], ["O", 0.5919, 0.9717, 0.7789], ["N", 0.8785, 0.9515, 0.9123], ["Si", 0.8142, 0.826, 0.7055], ["N", 0.7968, 0.1319, 0.6458], ["Si", 0.9272, 0.461, 0.9308], ["Al", 0.7079, 0.8422, 0.8904], ["N", 0.949, 0.1404, 0.7513], ["Si", 0.6534, 0.6855, 0.6557], ["N", 0.0009, 0.5592, 0.6462], ["N", 0.105, 0.5769, 0.9204], ["O", 0.8032, 0.3037, 0.7849], ["N", 0.7139, 0.8528, 0.6417], ["N", 0.3643, 0.0754, 0.8656], ["N", 0.3303, 0.1609, 0.9615], ["Si", 0.3692, 0.8276, 0.7194], ["Al", 0.2445, 0.1133, 0.72], ["Al", 0.6584, 0.0299, 0.8413], ["O", 0.2264, 0.4096, 0.9073], ["Si", 0.8377, 0.319, 0.873], ["O", 0.0277, 0.8096, 0.9006], ["N", 0.3546, 0.9321, 0.7474], ["N", 0.6724, 0.1951, 0.8614], ["N", 0.6115, 0.2844, 0.7472], ["N", 0.4979, 0.5489, 0.6409], ["N", 0.2897, 0.249, 0.8253], ["Al", 0.0797, 0.4134, 0.8931], ["N", 0.8867, 0.3207, 0.9086], ["N", 0.7585, 0.5312, 0.7832], ["Si", 0.6771, 0.3428, 0.7823], ["Si", 0.0227, 0.6478, 0.8449], ["Si", 0.89, 0.1692, 0.7144], ["N", 0.2429, 0.4395, 0.7448], ["N", 0.4951, 0.9879, 0.9613], ["O", 0.7206, 0.8331, 0.9666]]}, "structure_after_r2scan": {"lattice_angstrom": [[9.228, 5.328, 0.0], [-9.228, 5.328, 0.0], [0.0, 0.0, 45.254]], "sites_fractional": [["Si", 0.9955, 0.5082, 0.6081], ["Si", 0.1747, 0.8375, 0.6065], ["Si", 0.0048, 0.0103, 0.6056], ["Si", 0.1641, 0.3362, 0.6056], ["Si", 0.3277, 0.6685, 0.6043], ["Si", 0.3291, 0.1736, 0.605], ["Si", 0.4973, 0.5073, 0.6029], ["Si", 0.6738, 0.8418, 0.6046], ["Si", 0.4994, 0.0187, 0.6085], ["Si", 0.667, 0.3429, 0.6055], ["Si", 0.8267, 0.6673, 0.6049], ["Si", 0.8238, 0.1633, 0.6089], ["C", 0.1638, 0.6681, 0.5911], ["C", 0.3327, 0.0069, 0.5917], ["C", 0.1658, 0.1727, 0.5902], ["C", 0.3291, 0.5041, 0.5904], ["C", 0.4994, 0.8416, 0.5955], ["C", 0.4991, 0.3392, 0.5913], ["C", 0.6658, 0.6718, 0.5899], ["C", 0.8362, 0.007, 0.5908], ["C", 0.6664, 0.1743, 0.5926], ["C", 0.8326, 0.5054, 0.5916], ["C", 0.0008, 0.836, 0.5946], ["C", 0.9944, 0.3363, 0.595], ["Si", 0.1657, 0.6661, 0.5499], ["Si", 0.3335, 0.0011, 0.5503], ["Si", 0.1663, 0.1675, 0.5495], ["Si", 0.3319, 0.5002, 0.5493], ["Si", 0.4997, 0.8353, 0.551], ["Si", 0.4998, 0.3339, 0.5498], ["Si", 0.6669, 0.6674, 0.5491], ["Si", 0.8344, 0.0018, 0.5499], ["Si", 0.6667, 0.1677, 0.5507], ["Si", 0.8335, 0.5005, 0.55], ["Si", 0.0002, 0.8336, 0.5509], ["Si", 0.9982, 0.3333, 0.5514], ["C", 0.1667, 0.5, 0.5361], ["C", 0.3333, 0.8333, 0.5361], ["C", 0.1667, 1.0, 0.5361], ["C", 0.3333, 0.3333, 0.5361], ["C", 0.5, 0.6667, 0.5361], ["C", 0.5, 0.1667, 0.5361], ["C", 0.6667, 0.5, 0.5361], ["C", 0.8333, 0.8333, 0.5361], ["C", 0.6667, 1.0, 0.5361], ["C", 0.8333, 0.3333, 0.5361], ["C", 0.0, 0.6667, 0.5361], ["C", 0.0, 0.1667, 0.5361], ["Si", 0.1667, 0.5, 0.4943], ["Si", 0.3333, 0.8333, 0.4943], ["Si", 0.1667, 1.0, 0.4943], ["Si", 0.3333, 0.3333, 0.4943], ["Si", 0.5, 0.6667, 0.4943], ["Si", 0.5, 0.1667, 0.4943], ["Si", 0.6667, 0.5, 0.4943], ["Si", 0.8333, 0.8333, 0.4943], ["Si", 0.6667, 1.0, 0.4943], ["Si", 0.8333, 0.3333, 0.4943], ["Si", 0.0, 0.6667, 0.4943], ["Si", 0.0, 0.1667, 0.4943], ["C", 0.1667, 0.6667, 0.4803], ["C", 0.3333, 0.0, 0.4803], ["C", 0.1667, 0.1667, 0.4803], ["C", 0.3333, 0.5, 0.4803], ["C", 0.5, 0.8333, 0.4803], ["C", 0.5, 0.3333, 0.4803], ["C", 0.6667, 0.6667, 0.4803], ["C", 0.8333, 0.0, 0.4803], ["C", 0.6667, 0.1667, 0.4803], ["C", 0.8333, 0.5, 0.4803], ["C", 0.0, 0.8333, 0.4803], ["C", 0.0, 0.3333, 0.4803], ["Si", 0.1667, 0.6667, 0.4386], ["Si", 0.3333, 0.0, 0.4386], ["Si", 0.1667, 0.1667, 0.4386], ["Si", 0.3333, 0.5, 0.4386], ["Si", 0.5, 0.8333, 0.4386], ["Si", 0.5, 0.3333, 0.4386], ["Si", 0.6667, 0.6667, 0.4386], ["Si", 0.8333, 0.0, 0.4386], ["Si", 0.6667, 0.1667, 0.4386], ["Si", 0.8333, 0.5, 0.4386], ["Si", 0.0, 0.8333, 0.4386], ["Si", 0.0, 0.3333, 0.4386], ["C", 1.0, 0.5, 0.4249], ["C", 0.1667, 0.8333, 0.4249], ["C", 0.0, 0.0, 0.4249], ["C", 0.1667, 0.3333, 0.4249], ["C", 0.3333, 0.6667, 0.4249], ["C", 0.3333, 0.1667, 0.4249], ["C", 0.5, 0.5, 0.4249], ["C", 0.6667, 0.8333, 0.4249], ["C", 0.5, 1.0, 0.4249], ["C", 0.6667, 0.3333, 0.4249], ["C", 0.8333, 0.6667, 0.4249], ["C", 0.8333, 0.1667, 0.4249], ["Si", 1.0, 0.5, 0.383], ["Si", 0.1667, 0.8333, 0.383], ["Si", 0.0, 0.0, 0.383], ["Si", 0.1667, 0.3333, 0.383], ["Si", 0.3333, 0.6667, 0.383], ["Si", 0.3333, 0.1667, 0.383], ["Si", 0.5, 0.5, 0.383], ["Si", 0.6667, 0.8333, 0.383], ["Si", 0.5, 1.0, 0.383], ["Si", 0.6667, 0.3333, 0.383], ["Si", 0.8333, 0.6667, 0.383], ["Si", 0.8333, 0.1667, 0.383], ["C", 0.1667, 0.6667, 0.3691], ["C", 0.3333, 0.0, 0.3691], ["C", 0.1667, 0.1667, 0.3691], ["C", 0.3333, 0.5, 0.3691], ["C", 0.5, 0.8333, 0.3691], ["C", 0.5, 0.3333, 0.3691], ["C", 0.6667, 0.6667, 0.3691], ["C", 0.8333, 0.0, 0.3691], ["C", 0.6667, 0.1667, 0.3691], ["C", 0.8333, 0.5, 0.3691], ["C", 0.0, 0.8333, 0.3691], ["C", 0.0, 0.3333, 0.3691], ["H", 0.1667, 0.6667, 0.3454], ["H", 0.3333, 0.0, 0.3454], ["H", 0.1667, 0.1667, 0.3454], ["H", 0.3333, 0.5, 0.3454], ["H", 0.5, 0.8333, 0.3454], ["H", 0.5, 0.3333, 0.3454], ["H", 0.6667, 0.6667, 0.3454], ["H", 0.8333, 0.0, 0.3454], ["H", 0.6667, 0.1667, 0.3454], ["H", 0.8333, 0.5, 0.3454], ["H", 0.0, 0.8333, 0.3454], ["H", 0.0, 0.3333, 0.3454], ["Si", 0.9906, 0.4837, 0.0001], ["Si", 0.1637, 0.8264, 0.997], ["Si", 0.0006, 0.9988, 0.0026], ["Si", 0.1759, 0.3327, 0.998], ["Si", 0.3451, 0.667, 0.9959], ["Si", 0.3324, 0.1592, 0.0004], ["Si", 0.5171, 0.4873, 0.0004], ["Si", 0.6754, 0.8286, 0.0012], ["Si", 0.4998, 0.9938, 0.998], ["Si", 0.6629, 0.3445, 0.0014], ["Si", 0.8258, 0.653, 0.004], ["Si", 0.8316, 0.1526, 0.9964], ["C", 0.1662, 0.6582, 0.0097], ["C", 0.331, 0.9912, 0.013], ["C", 0.1692, 0.1645, 0.0145], ["C", 0.3446, 0.5004, 0.0117], ["C", 0.5061, 0.8313, 0.0128], ["C", 0.4911, 0.3183, 0.0172], ["C", 0.6665, 0.6607, 0.0155], ["C", 0.8346, 0.9968, 0.0153], ["C", 0.6685, 0.1684, 0.0099], ["C", 0.8365, 0.496, 0.0164], ["C", 0.9973, 0.8257, 0.013], ["C", 0.0006, 0.3231, 0.012], ["Si", 0.167, 0.6654, 0.054], ["Si", 0.3328, 0.9983, 0.0549], ["Si", 0.1677, 0.1674, 0.0557], ["Si", 0.3364, 0.5007, 0.0544], ["Si", 0.5006, 0.8326, 0.0548], ["Si", 0.497, 0.3299, 0.0571], ["Si", 0.6659, 0.6659, 0.0568], ["Si", 0.8337, 0.0007, 0.0561], ["Si", 0.6672, 0.1676, 0.0542], ["Si", 0.8342, 0.4996, 0.0572], ["Si", 0.9993, 0.8314, 0.0557], ["Si", 0.9998, 0.3305, 0.0546], ["C", 0.1667, 0.5, 0.0694], ["C", 0.3333, 0.8333, 0.0694], ["C", 0.1667, 1.0, 0.0694], ["C", 0.3333, 0.3333, 0.0694], ["C", 0.5, 0.6667, 0.0694], ["C", 0.5, 0.1667, 0.0694], ["C", 0.6667, 0.5, 0.0694], ["C", 0.8333, 0.8333, 0.0694], ["C", 0.6667, 1.0, 0.0694], ["C", 0.8333, 0.3333, 0.0694], ["C", 0.0, 0.6667, 0.0694], ["C", 0.0, 0.1667, 0.0694], ["Si", 0.1667, 0.5, 0.1113], ["Si", 0.3333, 0.8333, 0.1113], ["Si", 0.1667, 1.0, 0.1113], ["Si", 0.3333, 0.3333, 0.1113], ["Si", 0.5, 0.6667, 0.1113], ["Si", 0.5, 0.1667, 0.1113], ["Si", 0.6667, 0.5, 0.1113], ["Si", 0.8333, 0.8333, 0.1113], ["Si", 0.6667, 1.0, 0.1113], ["Si", 0.8333, 0.3333, 0.1113], ["Si", 0.0, 0.6667, 0.1113], ["Si", 0.0, 0.1667, 0.1113], ["C", 0.1667, 0.6667, 0.1252], ["C", 0.3333, 0.0, 0.1252], ["C", 0.1667, 0.1667, 0.1252], ["C", 0.3333, 0.5, 0.1252], ["C", 0.5, 0.8333, 0.1252], ["C", 0.5, 0.3333, 0.1252], ["C", 0.6667, 0.6667, 0.1252], ["C", 0.8333, 0.0, 0.1252], ["C", 0.6667, 0.1667, 0.1252], ["C", 0.8333, 0.5, 0.1252], ["C", 0.0, 0.8333, 0.1252], ["C", 0.0, 0.3333, 0.1252], ["Si", 0.1667, 0.6667, 0.1669], ["Si", 0.3333, 0.0, 0.1669], ["Si", 0.1667, 0.1667, 0.1669], ["Si", 0.3333, 0.5, 0.1669], ["Si", 0.5, 0.8333, 0.1669], ["Si", 0.5, 0.3333, 0.1669], ["Si", 0.6667, 0.6667, 0.1669], ["Si", 0.8333, 0.0, 0.1669], ["Si", 0.6667, 0.1667, 0.1669], ["Si", 0.8333, 0.5, 0.1669], ["Si", 0.0, 0.8333, 0.1669], ["Si", 0.0, 0.3333, 0.1669], ["C", 1.0, 0.5, 0.1807], ["C", 0.1667, 0.8333, 0.1807], ["C", 0.0, 0.0, 0.1807], ["C", 0.1667, 0.3333, 0.1807], ["C", 0.3333, 0.6667, 0.1807], ["C", 0.3333, 0.1667, 0.1807], ["C", 0.5, 0.5, 0.1807], ["C", 0.6667, 0.8333, 0.1807], ["C", 0.5, 1.0, 0.1807], ["C", 0.6667, 0.3333, 0.1807], ["C", 0.8333, 0.6667, 0.1807], ["C", 0.8333, 0.1667, 0.1807], ["Si", 1.0, 0.5, 0.2226], ["Si", 0.1667, 0.8333, 0.2226], ["Si", 0.0, 0.0, 0.2226], ["Si", 0.1667, 0.3333, 0.2226], ["Si", 0.3333, 0.6667, 0.2226], ["Si", 0.3333, 0.1667, 0.2226], ["Si", 0.5, 0.5, 0.2226], ["Si", 0.6667, 0.8333, 0.2226], ["Si", 0.5, 1.0, 0.2226], ["Si", 0.6667, 0.3333, 0.2226], ["Si", 0.8333, 0.6667, 0.2226], ["Si", 0.8333, 0.1667, 0.2226], ["C", 0.1667, 0.6667, 0.2365], ["C", 0.3333, 0.0, 0.2365], ["C", 0.1667, 0.1667, 0.2365], ["C", 0.3333, 0.5, 0.2365], ["C", 0.5, 0.8333, 0.2365], ["C", 0.5, 0.3333, 0.2365], ["C", 0.6667, 0.6667, 0.2365], ["C", 0.8333, 0.0, 0.2365], ["C", 0.6667, 0.1667, 0.2365], ["C", 0.8333, 0.5, 0.2365], ["C", 0.0, 0.8333, 0.2365], ["C", 0.0, 0.3333, 0.2365], ["H", 0.1667, 0.6667, 0.2601], ["H", 0.3333, 0.0, 0.2601], ["H", 0.1667, 0.1667, 0.2601], ["H", 0.3333, 0.5, 0.2601], ["H", 0.5, 0.8333, 0.2601], ["H", 0.5, 0.3333, 0.2601], ["H", 0.6667, 0.6667, 0.2601], ["H", 0.8333, 0.0, 0.2601], ["H", 0.6667, 0.1667, 0.2601], ["H", 0.8333, 0.5, 0.2601], ["H", 0.0, 0.8333, 0.2601], ["H", 0.0, 0.3333, 0.2601], ["Si", 0.5311, 0.1996, 0.8773], ["Al", 0.8557, 0.5618, 0.6701], ["N", 0.9254, 0.749, 0.6906], ["Si", 0.8522, 0.0031, 0.657], ["N", 0.5177, 0.269, 0.6985], ["N", 0.4995, 0.0669, 0.6466], ["Al", 0.5089, 0.0541, 0.7663], ["Si", 0.6864, 0.2855, 0.7119], ["N", 0.0172, 0.3234, 0.7042], ["N", 0.4791, 0.436, 0.919], ["O", 0.8897, 0.5096, 0.8691], ["N", 0.5525, 0.2176, 0.9149], ["N", 0.0886, 0.9216, 0.7392], ["Si", 0.1921, 0.3635, 0.7097], ["Si", 0.5341, 0.4841, 0.8842], ["O", 0.9248, 0.4372, 0.9662], ["Al", 0.6302, 0.0425, 0.6738], ["Si", 0.0228, 0.9569, 0.8949], ["N", 0.6403, 0.4582, 0.9737], ["O", 0.2483, 0.5133, 0.8357], ["O", 0.1639, 0.0609, 0.9168], ["Al", 0.8522, 0.6249, 0.892], ["Si", 0.0712, 0.4075, 0.8248], ["N", 0.3427, 0.5104, 0.6925], ["N", 0.1476, 0.8461, 0.9585], ["N", 0.2414, 0.9747, 0.6915], ["N", 0.0824, 0.3246, 0.7947], ["N", 0.0348, 0.5328, 0.7546], ["O", 0.8183, 0.1021, 0.9608], ["Si", 0.2302, 0.0625, 0.8403], ["O", 0.5661, 0.3649, 0.8674], ["N", 0.058, 0.0095, 0.859], ["Si", 0.4919, 0.6013, 0.7162], ["N", 0.5437, 0.5, 0.7389], ["Al", 0.2959, 0.3086, 0.9328], ["O", 0.8163, 0.0894, 0.8188], ["Al", 0.9297, 0.9343, 0.7592], ["N", 0.454, 0.7231, 0.7354], ["N", 0.9914, 0.329, 0.8571], ["N", 0.1918, 0.3425, 0.6435], ["Si", 0.3329, 0.4986, 0.656], ["N", 0.6407, 0.6817, 0.6919], ["Al", 0.2308, 0.5106, 0.9396], ["N", 0.1966, 0.2115, 0.6969], ["Si", 0.1598, 0.6646, 0.66], ["N", 0.0187, 0.0443, 0.6434], ["N", 0.3233, 0.1835, 0.6425], ["Si", 0.7707, 0.9523, 0.9404], ["Al", 0.9997, 0.4843, 0.7157], ["O", 0.4557, 0.5306, 0.8608], ["Si", 0.4998, 0.7709, 0.7727], ["N", 0.3614, 0.6805, 0.9573], ["N", 0.221, 0.8269, 0.6427], ["N", 0.1964, 0.7214, 0.8541], ["Si", 0.0918, 0.8267, 0.7057], ["N", 0.5134, 0.1834, 0.7978], ["Si", 0.3223, 0.703, 0.8296], ["Al", 0.4285, 0.0683, 0.936], ["Al", 0.3688, 0.4277, 0.8296], ["Al", 0.8866, 0.1824, 0.785], ["N", 0.85, 0.9862, 0.6946], ["N", 0.8228, 0.4471, 0.7019], ["Al", 0.1549, 0.7583, 0.9232], ["N", 0.1984, 0.3506, 0.9613], ["N", 0.0062, 0.5221, 0.8148], ["Si", 0.4576, 0.8405, 0.9369], ["Si", 0.6082, 0.5548, 0.7751], ["N", 0.3197, 0.2072, 0.7561], ["Al", 0.1879, 0.5186, 0.7693], ["Al", 0.1547, 0.254, 0.7649], ["Si", 0.1553, 0.0085, 0.9517], ["O", 0.2907, 0.6267, 0.6431], ["N", 0.347, 0.8747, 0.9101], ["Al", 0.4994, 0.2424, 0.659], ["N", 0.3365, 0.6831, 0.7923], ["Si", 0.3469, 0.9467, 0.6675], ["O", 0.6651, 0.3601, 0.6415], ["Al", 0.1941, 0.8888, 0.7689], ["Si", 0.0151, 0.838, 0.8107], ["Si", 0.1794, 0.1839, 0.6592], ["Si", 0.3964, 0.2492, 0.7948], ["Al", 0.899, 0.992, 0.8341], ["O", 0.7801, 0.6356, 0.6418], ["N", 0.7191, 0.1427, 0.7089], ["O", 0.6997, 0.646, 0.8872], ["N", 0.6117, 0.8739, 0.9193], ["Si", 0.3434, 0.8828, 0.8697], ["N", 0.4605, 0.8569, 0.8468], ["O", 0.9439, 0.7227, 0.8386], ["N", 0.1982, 0.9463, 0.8104], ["N", 0.1584, 0.6843, 0.6996], ["Si", 0.4866, 0.3195, 0.7332], ["O", 0.0176, 0.7348, 0.783], ["Al", 0.6111, 0.3932, 0.9343], ["N", 0.4766, 0.4345, 0.7977], ["O", 0.606, 0.7056, 0.7826], ["Si", 0.9385, 0.5542, 0.7811], ["N", 0.4468, 0.8867, 0.6869], ["O", 0.018, 0.009, 0.9665], ["O", 0.8086, 0.51, 0.9236], ["O", 0.7383, 0.9079, 0.8566], ["O", 0.7904, 0.7957, 0.7402], ["N", 0.9255, 0.9193, 0.7999], ["O", 0.5865, 0.9477, 0.7786], ["N", 0.8732, 0.935, 0.9123], ["Si", 0.8115, 0.8064, 0.7052], ["N", 0.7904, 0.1159, 0.6458], ["Si", 0.9226, 0.4459, 0.9305], ["Al", 0.7018, 0.8238, 0.8908], ["N", 0.9452, 0.1179, 0.7513], ["Si", 0.6511, 0.6729, 0.6554], ["N", 0.9964, 0.5468, 0.6457], ["N", 0.1003, 0.5632, 0.9204], ["O", 0.7986, 0.2806, 0.7839], ["N", 0.7135, 0.8406, 0.6415], ["N", 0.3584, 0.0543, 0.8648], ["N", 0.3246, 0.1524, 0.9607], ["Si", 0.3654, 0.8078, 0.7193], ["Al", 0.232, 0.0904, 0.7201], ["Al", 0.6524, 0.0087, 0.8414], ["O", 0.2231, 0.3981, 0.9076], ["Si", 0.8331, 0.3003, 0.8729], ["O", 0.0197, 0.7887, 0.9003], ["N", 0.3478, 0.9077, 0.7476], ["N", 0.6676, 0.1754, 0.8611], ["N", 0.6046, 0.2602, 0.7469], ["N", 0.4948, 0.5411, 0.6404], ["N", 0.2836, 0.2257, 0.8248], ["Al", 0.0754, 0.3973, 0.893], ["N", 0.8839, 0.3055, 0.9086], ["N", 0.7522, 0.5059, 0.7827], ["Si", 0.6713, 0.318, 0.7821], ["Si", 0.0171, 0.6221, 0.8445], ["Si", 0.8857, 0.1484, 0.7146], ["N", 0.2389, 0.4186, 0.7446], ["N", 0.4887, 0.9776, 0.9609], ["O", 0.7178, 0.8257, 0.9666]]}, "definitions": "The barrier for holes is the channel's valence edge less the insulator's, and that for electrons is the insulator's conduction edge less the channel's. By our own rule, the glass's valence edge passes over one filled level for every 20 anions, which in oxides usually puts it 0.2 to 0.7 eV under the highest, and with nitrogen can put it further. Its conduction edge passes over up to as many empty levels that are spread over fewer than ten atoms.", "run_times": ["r²SCAN and HSE06 on the channel's crystal (8 atoms): 8 s on 16 vCPUs (Intel Xeon).", "melt, quench and vibrations of the glass with PET-MAD, 6 runs (133 atoms): 3,503 to 4,142 s each on 4 vCPUs (AMD EPYC).", "r²SCAN relaxation of the glass in the DFT code, 5 runs (133 atoms): 135 to 203 s each on 16 vCPUs (Intel Xeon).", "levels of the glass in the DFT code, once with HSE06 and twice with dielectric-dependent PBE0, 5 runs (133 atoms): 244 to 558 s each on 16 vCPUs (Intel Xeon).", "r²SCAN relaxation of the glass in the DFT code, with no result: 449 s on 16 vCPUs (Intel Xeon).", "melt and quench of the insulator on the channel with PET-MAD, 10 runs (305 atoms): 1,590 to 4,075 s each on 16 vCPUs (AMD EPYC).", "r²SCAN relaxation of the stack in the DFT code, 10 runs (401 atoms): 188 to 336 s each on 16 vCPUs (Intel Xeon)."]}